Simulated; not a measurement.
{"formula": "AgIrF7", "space_group": "Pnma", "property": "infrared spectrum", "method": {"name": "PBEsol+U (U = 5 eV on Ag and 2.5 eV on Ir), from the harmonic vibrations at Γ and the Born charges", "program": "dft", "known_error": "In our tests of r²SCAN on 200 measured infrared and Raman lines of 41 crystals, half of the frequencies were within 1.6% and nine in ten within 7%, soft ones worst, but no intensity was compared with a measurement; none of those tests was on a magnet or was in PBEsol+U."}, "notes": ["By symmetry, the optical modes are 16Ag + 11B1g + 16B2g + 11B3g, seen in Raman spectra alone; 15B1u + 10B2u + 15B3u, seen in infrared spectra alone; and 11Au, seen in neither.", "Only a few kinds of bond are examined in naming a mode's motion, so it may also stretch others.", "The lines are at their harmonic, transverse frequencies. Stability away from Γ wasn't calculated. Intensities are areas, averaged over directions and for a mole of the formula as it's written. A relative one has the largest as 100, and is null where symmetry forbids the line. Brackets give the direction of the field that is absorbed. Only the main shares of the kinetic energy are given.", "The values leave out spin–orbit coupling.", "The remaining notes are on the crystal's structure and ground state.", "The magnetic orders were compared without spin–orbit coupling, which is strong on Ir, and can change which is lowest.", "r²SCAN can choose the wrong magnetic order, or give one to a crystal that really has none."], "caution": "Some of these results are doubtful; see the notes after them.", "values": {"infrared_active_lines": 40, "strongest_line_cm-1": 367, "its_intensity_km_per_mol": 1128, "total_intensity_km_per_mol": 4008, "highest_polar_longitudinal_frequency_cm-1": 707, "lines": [{"frequency_cm-1": 21, "symmetry": "B3g", "relative_intensity": null, "raman_active": true, "kinetic_energy": "F 88%"}, {"frequency_cm-1": 24, "symmetry": "B1g", "relative_intensity": null, "raman_active": true, "kinetic_energy": "F 66%, Ag 20%"}, {"frequency_cm-1": 31, "symmetry": "Ag", "relative_intensity": null, "raman_active": true, "kinetic_energy": "Ir 41%, F 31%, Ag 28%"}, {"frequency_cm-1": 33, "symmetry": "B1u (∥ c)", "relative_intensity": 0, "raman_active": false, "kinetic_energy": "Ir 62%, F 37%"}, {"frequency_cm-1": 36, "symmetry": "B2g", "relative_intensity": null, "raman_active": true, "kinetic_energy": "Ir 48%, F 41%"}, {"frequency_cm-1": 37, "symmetry": "Au", "relative_intensity": null, "raman_active": false, "kinetic_energy": "Ir 55%, F 41%"}, {"frequency_cm-1": 37, "symmetry": "Ag", "relative_intensity": null, "raman_active": true, "kinetic_energy": "Ag 40%, F 37%, Ir 23%"}, {"frequency_cm-1": 39, "symmetry": "B2g", "relative_intensity": null, "raman_active": true, "kinetic_energy": "Ir 57%, F 34%"}, {"frequency_cm-1": 43, "symmetry": "B1g", "relative_intensity": null, "raman_active": true, "kinetic_energy": "F 60%, Ag 40%"}, {"frequency_cm-1": 47, "symmetry": "Ag", "relative_intensity": null, "raman_active": true, "kinetic_energy": "Ir 53%, F 32%"}, {"frequency_cm-1": 48, "symmetry": "B3u (∥ a)", "relative_intensity": 0, "raman_active": false, "kinetic_energy": "Ag 46%, F 42%"}, {"frequency_cm-1": 49, "symmetry": "B3g", "relative_intensity": null, "raman_active": true, "kinetic_energy": "Ir 42%, F 38%, Ag 20%"}, {"frequency_cm-1": 55, "symmetry": "B3u (∥ a)", "relative_intensity": 0, "raman_active": false, "kinetic_energy": "Ir 48%, F 40%"}, {"frequency_cm-1": 59, "symmetry": "Au", "relative_intensity": null, "raman_active": false, "kinetic_energy": "F 65%, Ag 34%"}, {"frequency_cm-1": 60, "symmetry": "B2u (∥ b)", "relative_intensity": 0, "raman_active": false, "kinetic_energy": "F 89%"}, {"frequency_cm-1": 60, "symmetry": "B1g", "relative_intensity": null, "raman_active": true, "kinetic_energy": "Ir 50%, F 49%"}, {"frequency_cm-1": 67, "symmetry": "B1u (∥ c)", "relative_intensity": 0, "raman_active": false, "kinetic_energy": "F 96%"}, {"frequency_cm-1": 71, "symmetry": "Au", "relative_intensity": null, "raman_active": false, "kinetic_energy": "F 77%, Ag 17%"}, {"frequency_cm-1": 72, "symmetry": "B2g", "relative_intensity": null, "raman_active": true, "kinetic_energy": "F 86%"}, {"frequency_cm-1": 76, "symmetry": "B3u (∥ a)", "relative_intensity": 0, "raman_active": false, "kinetic_energy": "F 68%, Ir 17%"}, {"frequency_cm-1": 81, "symmetry": "Au", "relative_intensity": null, "raman_active": false, "kinetic_energy": "F 89%"}, {"frequency_cm-1": 83, "symmetry": "B3g", "relative_intensity": null, "raman_active": true, "kinetic_energy": "F 99%"}, {"frequency_cm-1": 85, "symmetry": "Ag", "relative_intensity": null, "raman_active": true, "kinetic_energy": "F 81%"}, {"frequency_cm-1": 94, "symmetry": "B2u (∥ b)", "relative_intensity": 2, "raman_active": false, "kinetic_energy": "F 46%, Ag 39%"}, {"frequency_cm-1": 96, "symmetry": "B1u (∥ c)", "relative_intensity": 3, "raman_active": false, "kinetic_energy": "Ag 47%, F 36%, Ir 17%"}, {"frequency_cm-1": 99, "symmetry": "B2g", "relative_intensity": null, "raman_active": true, "kinetic_energy": "Ag 42%, F 38%, Ir 20%"}, {"frequency_cm-1": 103, "symmetry": "B2u (∥ b)", "relative_intensity": 0, "raman_active": false, "kinetic_energy": "F 93%"}, {"frequency_cm-1": 105, "symmetry": "B3g", "relative_intensity": null, "raman_active": true, "kinetic_energy": "F 59%, Ag 37%"}, {"frequency_cm-1": 107, "symmetry": "B3g", "relative_intensity": null, "raman_active": true, "kinetic_energy": "F 52%, Ag 38%"}, {"frequency_cm-1": 109, "symmetry": "Ag", "relative_intensity": null, "raman_active": true, "kinetic_energy": "Ag 84%"}, {"frequency_cm-1": 111, "symmetry": "B3u (∥ a)", "relative_intensity": 0, "raman_active": false, "kinetic_energy": "Ag 86%"}, {"frequency_cm-1": 138, "symmetry": "B2g", "relative_intensity": null, "raman_active": true, "kinetic_energy": "Ag 69%, F 29%"}, {"frequency_cm-1": 139, "symmetry": "B1u (∥ c)", "relative_intensity": 0, "raman_active": false, "kinetic_energy": "Ag 68%, F 32%"}, {"frequency_cm-1": 141, "symmetry": "B1g", "relative_intensity": null, "raman_active": true, "kinetic_energy": "F 88%"}, {"frequency_cm-1": 141, "symmetry": "Au", "relative_intensity": null, "raman_active": false, "kinetic_energy": "F 66%, Ag 34%"}, {"frequency_cm-1": 154, "symmetry": "B1g", "relative_intensity": null, "raman_active": true, "kinetic_energy": "F 73%, Ag 27%"}, {"frequency_cm-1": 154, "symmetry": "B2u (∥ b)", "relative_intensity": 2, "raman_active": false, "kinetic_energy": "F 80%, Ag 20%"}, {"frequency_cm-1": 187, "symmetry": "Ag", "relative_intensity": null, "raman_active": true, "kinetic_energy": "F 99%"}, {"frequency_cm-1": 190, "symmetry": "B3u (∥ a)", "relative_intensity": 0, "raman_active": false, "kinetic_energy": "F 100%"}, {"frequency_cm-1": 190, "symmetry": "B3g", "relative_intensity": null, "raman_active": true, "kinetic_energy": "F 100%"}, {"frequency_cm-1": 192, "symmetry": "B1g", "relative_intensity": null, "raman_active": true, "kinetic_energy": "F 99%"}, {"frequency_cm-1": 193, "symmetry": "B2u (∥ b)", "relative_intensity": 0, "raman_active": false, "kinetic_energy": "F 100%"}, {"frequency_cm-1": 198, "symmetry": "Au", "relative_intensity": null, "raman_active": false, "kinetic_energy": "F 98%"}, {"frequency_cm-1": 217, "symmetry": "B3g", "relative_intensity": null, "raman_active": true, "kinetic_energy": "F 94%"}, {"frequency_cm-1": 217, "symmetry": "B1g", "relative_intensity": null, "raman_active": true, "kinetic_energy": "F 97%"}, {"frequency_cm-1": 221, "symmetry": "Au", "relative_intensity": null, "raman_active": false, "kinetic_energy": "F 97%"}, {"frequency_cm-1": 223, "symmetry": "Ag", "relative_intensity": null, "raman_active": true, "kinetic_energy": "F 99%"}, {"frequency_cm-1": 225, "symmetry": "B3u (∥ a)", "relative_intensity": 0, "raman_active": false, "kinetic_energy": "F 99%"}, {"frequency_cm-1": 225, "symmetry": "B2u (∥ b)", "relative_intensity": 0, "raman_active": false, "kinetic_energy": "F 95%"}, {"frequency_cm-1": 226, "symmetry": "B2g", "relative_intensity": null, "raman_active": true, "kinetic_energy": "F 98%"}, {"frequency_cm-1": 228, "symmetry": "B1u (∥ c)", "relative_intensity": 1, "raman_active": false, "kinetic_energy": "F 97%"}, {"frequency_cm-1": 234, "symmetry": "Au", "relative_intensity": null, "raman_active": false, "kinetic_energy": "F 99%"}, {"frequency_cm-1": 234, "symmetry": "B2u (∥ b)", "relative_intensity": 0, "raman_active": false, "kinetic_energy": "F 97%"}, {"frequency_cm-1": 237, "symmetry": "Ag", "relative_intensity": null, "raman_active": true, "kinetic_energy": "F 98%"}, {"frequency_cm-1": 238, "symmetry": "B1g", "relative_intensity": null, "raman_active": true, "kinetic_energy": "F 100%"}, {"frequency_cm-1": 238, "symmetry": "B3u (∥ a)", "relative_intensity": 0, "raman_active": false, "kinetic_energy": "F 96%"}, {"frequency_cm-1": 239, "symmetry": "B2g", "relative_intensity": null, "raman_active": true, "kinetic_energy": "F 97%"}, {"frequency_cm-1": 240, "symmetry": "B1u (∥ c)", "relative_intensity": 2, "raman_active": false, "kinetic_energy": "F 94%"}, {"frequency_cm-1": 240, "symmetry": "B3g", "relative_intensity": null, "raman_active": true, "kinetic_energy": "F 100%"}, {"frequency_cm-1": 247, "symmetry": "B1u (∥ c)", "relative_intensity": 0, "raman_active": false, "kinetic_energy": "F 83%, Ir 17%"}, {"frequency_cm-1": 248, "symmetry": "B3u (∥ a)", "relative_intensity": 3, "raman_active": false, "kinetic_energy": "F 84%, Ir 16%"}, {"frequency_cm-1": 249, "symmetry": "B2g", "relative_intensity": null, "raman_active": true, "kinetic_energy": "F 96%"}, {"frequency_cm-1": 253, "symmetry": "Ag", "relative_intensity": null, "raman_active": true, "kinetic_energy": "F 85%, Ir 15%"}, {"frequency_cm-1": 254, "symmetry": "B1u (∥ c)", "relative_intensity": 0, "raman_active": false, "kinetic_energy": "F 98%"}, {"frequency_cm-1": 255, "symmetry": "B2g", "relative_intensity": null, "raman_active": true, "kinetic_energy": "F 84%, Ir 16%"}, {"frequency_cm-1": 256, "symmetry": "Ag", "relative_intensity": null, "raman_active": true, "kinetic_energy": "F 93%"}, {"frequency_cm-1": 261, "symmetry": "B3u (∥ a)", "relative_intensity": 0, "raman_active": false, "kinetic_energy": "F 95%"}, {"frequency_cm-1": 275, "symmetry": "B2u (∥ b)", "relative_intensity": 0, "raman_active": false, "kinetic_energy": "F 88%"}, {"frequency_cm-1": 277, "symmetry": "Au", "relative_intensity": null, "raman_active": false, "kinetic_energy": "F 85%"}, {"frequency_cm-1": 283, "symmetry": "B1g", "relative_intensity": null, "raman_active": true, "kinetic_energy": "F 86%"}, {"frequency_cm-1": 283, "symmetry": "B3g", "relative_intensity": null, "raman_active": true, "kinetic_energy": "F 88%"}, {"frequency_cm-1": 301, "symmetry": "B2g", "relative_intensity": null, "raman_active": true, "kinetic_energy": "F 50%, Ag 47%"}, {"frequency_cm-1": 303, "symmetry": "B1u (∥ c)", "relative_intensity": 0, "raman_active": false, "kinetic_energy": "F 50%, Ag 47%"}, {"frequency_cm-1": 315, "symmetry": "B1u (∥ c)", "relative_intensity": 2, "raman_active": false, "kinetic_energy": "F 83%"}, {"frequency_cm-1": 316, "symmetry": "Ag", "relative_intensity": null, "raman_active": true, "kinetic_energy": "F 87%"}, {"frequency_cm-1": 317, "symmetry": "B3u (∥ a)", "relative_intensity": 0, "raman_active": false, "kinetic_energy": "F 88%"}, {"frequency_cm-1": 322, "symmetry": "B2g", "relative_intensity": null, "raman_active": true, "kinetic_energy": "F 83%"}, {"frequency_cm-1": 367, "symmetry": "B1u (∥ c)", "relative_intensity": 100, "raman_active": false, "kinetic_energy": "F 99%"}, {"frequency_cm-1": 388, "symmetry": "B2g", "relative_intensity": null, "raman_active": true, "kinetic_energy": "F 99%"}, {"frequency_cm-1": 497, "symmetry": "Ag", "relative_intensity": null, "raman_active": true, "kinetic_energy": "F 84%, Ag 16%"}, {"frequency_cm-1": 497, "symmetry": "B3u (∥ a)", "relative_intensity": 36, "raman_active": false, "kinetic_energy": "F 84%, Ag 16%"}, {"frequency_cm-1": 551, "symmetry": "Ag", "relative_intensity": null, "raman_active": true, "kinetic_energy": "F 99%", "motion": "stretches Ir–F"}, {"frequency_cm-1": 554, "symmetry": "B1u (∥ c)", "relative_intensity": 90, "raman_active": false, "kinetic_energy": "F 99%", "motion": "stretches Ir–F"}, {"frequency_cm-1": 565, "symmetry": "B2g", "relative_intensity": null, "raman_active": true, "kinetic_energy": "F 99%", "motion": "stretches Ir–F"}, {"frequency_cm-1": 580, "symmetry": "B3u (∥ a)", "relative_intensity": 0, "raman_active": false, "kinetic_energy": "F 99%", "motion": "stretches Ir–F"}, {"frequency_cm-1": 592, "symmetry": "B2u (∥ b)", "relative_intensity": 34, "raman_active": false, "kinetic_energy": "F 87%", "motion": "stretches Ir–F"}, {"frequency_cm-1": 594, "symmetry": "Au", "relative_intensity": null, "raman_active": false, "kinetic_energy": "F 98%", "motion": "stretches Ir–F"}, {"frequency_cm-1": 595, "symmetry": "B3g", "relative_intensity": null, "raman_active": true, "kinetic_energy": "F 90%", "motion": "stretches Ir–F"}, {"frequency_cm-1": 595, "symmetry": "B1g", "relative_intensity": null, "raman_active": true, "kinetic_energy": "F 99%", "motion": "stretches Ir–F"}, {"frequency_cm-1": 605, "symmetry": "Ag", "relative_intensity": null, "raman_active": true, "kinetic_energy": "F 82%, Ir 18%", "motion": "stretches Ir–F"}, {"frequency_cm-1": 607, "symmetry": "B1u (∥ c)", "relative_intensity": 31, "raman_active": false, "kinetic_energy": "F 82%, Ir 18%", "motion": "stretches Ir–F"}, {"frequency_cm-1": 610, "symmetry": "B2u (∥ b)", "relative_intensity": 4, "raman_active": false, "kinetic_energy": "F 96%", "motion": "stretches Ir–F"}, {"frequency_cm-1": 612, "symmetry": "B3g", "relative_intensity": null, "raman_active": true, "kinetic_energy": "F 92%", "motion": "stretches Ir–F"}, {"frequency_cm-1": 616, "symmetry": "Au", "relative_intensity": null, "raman_active": false, "kinetic_energy": "F 85%", "motion": "stretches Ir–F"}, {"frequency_cm-1": 617, "symmetry": "B2g", "relative_intensity": null, "raman_active": true, "kinetic_energy": "F 82%, Ir 18%", "motion": "stretches Ir–F"}, {"frequency_cm-1": 620, "symmetry": "B3u (∥ a)", "relative_intensity": 4, "raman_active": false, "kinetic_energy": "F 88%", "motion": "stretches Ir–F"}, {"frequency_cm-1": 625, "symmetry": "B1g", "relative_intensity": null, "raman_active": true, "kinetic_energy": "F 83%, Ir 17%", "motion": "stretches Ir–F"}, {"frequency_cm-1": 626, "symmetry": "B3u (∥ a)", "relative_intensity": 18, "raman_active": false, "kinetic_energy": "F 87%", "motion": "stretches Ir–F"}, {"frequency_cm-1": 628, "symmetry": "Ag", "relative_intensity": null, "raman_active": true, "kinetic_energy": "F 93%", "motion": "stretches Ir–F"}, {"frequency_cm-1": 632, "symmetry": "B1u (∥ c)", "relative_intensity": 0, "raman_active": false, "kinetic_energy": "F 93%", "motion": "stretches Ir–F"}, {"frequency_cm-1": 638, "symmetry": "B2g", "relative_intensity": null, "raman_active": true, "kinetic_energy": "F 94%", "motion": "stretches Ir–F"}, {"frequency_cm-1": 697, "symmetry": "B1u (∥ c)", "relative_intensity": 7, "raman_active": false, "kinetic_energy": "F 90%", "motion": "stretches Ir–F"}, {"frequency_cm-1": 699, "symmetry": "B3u (∥ a)", "relative_intensity": 12, "raman_active": false, "kinetic_energy": "F 90%", "motion": "stretches Ir–F"}, {"frequency_cm-1": 699, "symmetry": "Ag", "relative_intensity": null, "raman_active": true, "kinetic_energy": "F 90%", "motion": "stretches Ir–F"}, {"frequency_cm-1": 700, "symmetry": "B2g", "relative_intensity": null, "raman_active": true, "kinetic_energy": "F 89%", "motion": "stretches Ir–F"}]}, "structure": {"cell": {"a": 7.891, "b": 7.078, "c": 10.386}, "sites": [["Ag", "4c", 0.1495, 0.25, 0.245], ["Ir", "4c", 0.3057, 0.25, 0.5587], ["F", "4c", 0.0208, 0.25, 0.0154], ["F", "4c", 0.0946, 0.25, 0.6318], ["F", "4c", 0.401, 0.25, 0.2039], ["F", "8d", 0.1189, 0.5657, 0.1793], ["F", "8d", 0.2352, 0.0674, 0.4365]], "relaxed_in": "r²SCAN", "starting_structure": "a measured one from the Crystallography Open Database"}, "ground_state": {"method": "r²SCAN", "program": "dft", "energy_above_hull_meV_per_atom": 7, "magnetic_order": "antiferromagnetic"}, "notes_on_the_results": {"notes": ["For one entry of the Born tensor of the site F3, PBEsol+U, on its own structure, gives 3.21 e and HSE06 gives 0.24 e. So large a difference is rare in our runs, and either calculation's Born charges may be far off, as may any figure that rests on them.", "In r²SCAN the gap is under 0.3 eV, so the crystal was relaxed again in PBEsol+U, with a U of 5 eV on Ag and 2.5 eV on Ir. These results are for that crystal, and the structure that is given is the one from which it began. The new cell is 0.9% larger, and its gap on the k-mesh is 0.36 eV.", "The second strongest line, at 554 cm⁻¹, is 90% as strong as the strongest, so a small error could make them change places.", "The Born charges, as means over directions and each element's atoms, are 2.26 for Ag, 4.00 for Ir and −0.89 for F. A line's dipole needn't follow from the mean Born charges, since their principal values run from 1.74 to 3.21 for Ag, from 3.27 to 4.76 for Ir and from −4.28 to 0.54 for F.", "The lowest vibration at Γ, at 21 cm⁻¹, is too near zero to tell whether the crystal would distort.", "The remaining notes are on the crystal's structure and ground state.", "The ground state's band edges weren't searched for again with spin–orbit coupling, so its gap with that may be too wide.", "Without a U, the gap in r²SCAN of a compound with moments on an open d shell can be several times too narrow."]}, "run_times": {"this_property": ["PBEsol+U single point, 6 runs (36 atoms, 24 k-points, spin-polarised): 57 s to 2.7 min each on 4 vCPUs (Intel Xeon), summing to 9.5 min.", "PBEsol+U single point, 2 runs (36 atoms, spin-polarised): 26 s (72 k-points) and 81 s (96 k-points) on 16 vCPUs.", "PBEsol+U search for the lowest filling of the orbitals (36 atoms, 4 k-points, spin-polarised, light settings): 3.6 min on 4 vCPUs (Intel Xeon).", "PBEsol+U relaxation (36 atoms, 36 k-points, spin-polarised, 9 steps): 1.7 min on 16 vCPUs (Intel Xeon).", "PBEsol+U single point with band energies, 3 runs (36 atoms, 72 k-points, spin-polarised): from 53 s (bands at 7 k-points) to 2.0 min (bands at 16 k-points) on 16 vCPUs, summing to 4.0 min.", "PBEsol+U DFPT Γ-point phonons, permittivity and Born charges with their ground state (36 atoms, 72 k-points, further k-points of its own for the field's response, spin-polarised): 36 min on 16 vCPUs (Intel Xeon).", "Together these used 13 vCPU-hours."]}}